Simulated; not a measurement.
{"formula": "Y2Ni3PtGa2", "space_group": "P3m1", "property": "plasma frequency and Fermi velocity", "method": {"name": "r²SCAN", "program": "The DFT code and BoltzTraP2 26.3.1", "known_error": "In our tests on 28 metals, its plasma frequencies missed the measured ones by 13% in the median and were mostly too high, most of all in the magnets Fe and FeSn, at 1.7 and 2.6 times the measured."}, "notes": ["BoltzTraP2 interpolated the bands from 449 irreducible k-points. The sums over the Fermi surface are at 300 K, without spin–orbit coupling. The plasma frequency is Drude's, unscreened. All electrons are taken to have one mean free path λ, which isn't calculated. Correlations that make electrons heavier are left out."], "values": {"plasma_frequency_eV": 4.71, "rms_fermi_velocity_1e5_m_per_s": 5.16, "resistivity_times_mean_free_path_1e-16_ohm_m2": 12.4, "lowest_plasma_frequency_eV": 3.53, "highest_plasma_frequency_eV": 5.2, "resistivity_times_mean_free_path_along_best_axis_1e-16_ohm_m2": 10.6, "resistivity_times_mean_free_path_along_worst_axis_1e-16_ohm_m2": 19.0}, "structure": {"cell": {"a": 4.174, "c": 9.002}, "sites": [["Y", "1a", 0, 0, 0], ["Y", "1b", "1/3", "2/3", 0.4896], ["Ni", "1a", 0, 0, 0.3036], ["Ni", "1a", 0, 0, 0.6751], ["Ni", "1b", "1/3", "2/3", 0.1889], ["Pt", "1b", "1/3", "2/3", 0.8173], ["Ga", "1c", "2/3", "1/3", 0.247], ["Ga", "1c", "2/3", "1/3", 0.7308]], "relaxed_in": "r²SCAN", "starting_structure": "a calculated one from the Open Quantum Materials Database"}, "ground_state": {"method": "r²SCAN", "program": "dft", "energy_above_hull_meV_per_atom": 76, "magnetic_order": "none"}, "notes_on_the_results": {"notes": ["The plasma frequency is 5.20 eV in the ab plane and 3.53 along c, with a root mean square of 4.71. On their own k-mesh, these sums have 0.54 states per eV and atom at the Fermi level.", "The resistivity times λ is 10.6 × 10⁻¹⁶ Ω m² in the ab plane and 19.0 along c, with a harmonic mean of 12.4."]}, "run_times": {"this_property": ["r²SCAN single point with band energies (8 atoms, 450 k-points, bands at 68 k-points): 27 s on 4 vCPUs (Intel Xeon).", "r²SCAN single point with band energies, 4 runs (8 atoms, 450 k-points): from 19 s (bands at 198 k-points) to 43 s (bands at 449 k-points) on 16 vCPUs (Intel Xeon), summing to 2.0 min.", "BoltzTraP2, band interpolation and Boltzmann transport, 3 runs (8 atoms, 5 bands): from 4 s (68 irreducible k-points) to 5 s (449 irreducible k-points) on 4 vCPUs (AMD EPYC), summing to 14 s.", "Together these used 35 vCPU-minutes."]}}